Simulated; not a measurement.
{"material": "amorphous Al₀.₅B₀.₅O₀.₃₃N₀.₇₈ on GaN", "family": "amorphous insulators on GaN and silicon carbide", "design": {"channel": "GaN", "host": "Al", "guest": "B", "share": 0.5, "nitrogen": 0.7}, "what": "one periodic stack of amorphous Al₀.₅B₀.₅O₀.₃₃N₀.₇₈ and GaN(0001), with two interfaces", "formula": "Al37Ga120B37H18N182O27", "method": "Quenched from the melt with the learned potential PET-MAD, and partly relaxed in r²SCAN with the channel's inner planes held. The barriers use this stack's line-up, HSE06 edges for the channel, and dielectric-dependent PBE0 edges for the vibrating glass. The channel is two mirrored halves, whose backs are capped with hydrogen and face each other across a gap.", "check_against_measurements": {"summary": "Barriers for holes were compared with 18 photoemission values from three groups, mostly of simple oxides on GaN. A change of insulator within one group's values was 0.63 eV off, against 1.03 eV for predicting no change, but among the metal oxides alone it was hardly better than predicting no change. Barriers for electrons failed the same check (1.6 eV off, no better than no change), and oxynitrides, the interface's own dipole and the other properties are unchecked.", "properties": {"barrier for holes": {"bar": "missed, with an error in a change of 0.63 eV, where 0.5 was allowed and predicting no change gives 1.03", "least_change_taken_as_resolved": "0.65 eV"}}, "failed": {"barrier for electrons": "an error in a change of 1.63 eV, against a bar of 0.50 and 1.60 for predicting no change"}}, "known_limit": "Against 12 measured cases on GaN and SiC, ten of this method's conduction edges were within about 0.8 eV, as often high as low. MgO's was about 3 eV too low, and that of an oxide of Al and Ti 1.5 eV too high. So a change in the barrier for electrons between insulators was no better than predicting none.", "caveats": ["By our own rule, a cell is partly crystallised if its cations' strongest Bragg peak is over half a perfect crystal's. Glassy ones have 0.15 to 0.4 of it, and some lie between.", "The hybrid's gaps of these glasses can miss those of real films by about 2 eV either way. Silica's is 9.9 eV against a measured 8.9 (Afanas'ev and Stesmans, 2000), and MgO's barriers on GaN are 2.3 eV for holes and 0.1 for electrons, against a measured 1.2 and 2.8 (Supardan and colleagues, 2019)."], "quench_ps": 13.8, "partly_crystallised": false, "strongest_bragg_peak_of_the_cations": 0.171, "barriers_ev": {"electrons": 2.876, "holes": -0.757}, "r2scan_gap_at_one_k_point_ev": 0.447, "largest_force_left_ev_angstrom": 0.052, "structure_from_learned_potential": {"lattice_angstrom": [[9.567, 5.524, 0.0], [-9.567, 5.524, 0.0], [0.0, 0.0, 48.04]], "sites_fractional": [["Ga", 0.9989, 0.4945, 0.5836], ["Ga", 0.1623, 0.8336, 0.5858], ["Ga", 0.0018, 0.0046, 0.5761], ["Ga", 0.1644, 0.3346, 0.5825], ["Ga", 0.3339, 0.6653, 0.5874], ["Ga", 0.3342, 0.1701, 0.5796], ["Ga", 0.5112, 0.5132, 0.5869], ["Ga", 0.6697, 0.8435, 0.5847], ["Ga", 0.4962, 0.0094, 0.5838], ["Ga", 0.6735, 0.3459, 0.5847], ["Ga", 0.8334, 0.6725, 0.582], ["Ga", 0.8305, 0.1691, 0.5836], ["N", 0.1679, 0.6669, 0.5727], ["N", 0.3281, 0.9966, 0.57], ["N", 0.1677, 0.1707, 0.5686], ["N", 0.3388, 0.5027, 0.5722], ["N", 0.4988, 0.8399, 0.5734], ["N", 0.5052, 0.3433, 0.5718], ["N", 0.6687, 0.6759, 0.5698], ["N", 0.835, 0.0067, 0.5699], ["N", 0.6647, 0.1735, 0.5711], ["N", 0.8384, 0.5089, 0.5704], ["N", 0.9994, 0.8367, 0.5691], ["N", 0.9955, 0.3301, 0.5684], ["Ga", 0.1673, 0.6664, 0.5311], ["Ga", 0.3323, 0.998, 0.5294], ["Ga", 0.1677, 0.1687, 0.5281], ["Ga", 0.3352, 0.5012, 0.5308], ["Ga", 0.499, 0.8335, 0.5309], ["Ga", 0.5024, 0.3367, 0.5302], ["Ga", 0.6664, 0.6674, 0.5296], ["Ga", 0.8317, 0.0007, 0.5288], ["Ga", 0.6664, 0.1678, 0.53], ["Ga", 0.8344, 0.5008, 0.5297], ["Ga", 0.0003, 0.8321, 0.5286], ["Ga", 0.9992, 0.3329, 0.5289], ["N", 0.0, 0.5, 0.5167], ["N", 0.1667, 0.8333, 0.5167], ["N", 0.0, 0.0, 0.5167], ["N", 0.1667, 0.3333, 0.5167], ["N", 0.3333, 0.6667, 0.5167], ["N", 0.3333, 0.1667, 0.5167], ["N", 0.5, 0.5, 0.5167], ["N", 0.6667, 0.8333, 0.5167], ["N", 0.5, 0.0, 0.5167], ["N", 0.6667, 0.3333, 0.5167], ["N", 0.8333, 0.6667, 0.5167], ["N", 0.8333, 0.1667, 0.5167], ["Ga", 0.0, 0.5, 0.4759], ["Ga", 0.1667, 0.8333, 0.4759], ["Ga", 0.0, 0.0, 0.4759], ["Ga", 0.1667, 0.3333, 0.4759], ["Ga", 0.3333, 0.6667, 0.4759], ["Ga", 0.3333, 0.1667, 0.4759], ["Ga", 0.5, 0.5, 0.4759], ["Ga", 0.6667, 0.8333, 0.4759], ["Ga", 0.5, 0.0, 0.4759], ["Ga", 0.6667, 0.3333, 0.4759], ["Ga", 0.8333, 0.6667, 0.4759], ["Ga", 0.8333, 0.1667, 0.4759], ["N", 0.1667, 0.6667, 0.4626], ["N", 0.3333, 1.0, 0.4626], ["N", 0.1667, 0.1667, 0.4626], ["N", 0.3333, 0.5, 0.4626], ["N", 0.5, 0.8333, 0.4626], ["N", 0.5, 0.3333, 0.4626], ["N", 0.6667, 0.6667, 0.4626], ["N", 0.8333, 1.0, 0.4626], ["N", 0.6667, 0.1667, 0.4626], ["N", 0.8333, 0.5, 0.4626], ["N", 0.0, 0.8333, 0.4626], ["N", 1.0, 0.3333, 0.4626], ["Ga", 0.1667, 0.6667, 0.4219], ["Ga", 0.3333, 1.0, 0.4219], ["Ga", 0.1667, 0.1667, 0.4219], ["Ga", 0.3333, 0.5, 0.4219], ["Ga", 0.5, 0.8333, 0.4219], ["Ga", 0.5, 0.3333, 0.4219], ["Ga", 0.6667, 0.6667, 0.4219], ["Ga", 0.8333, 1.0, 0.4219], ["Ga", 0.6667, 0.1667, 0.4219], ["Ga", 0.8333, 0.5, 0.4219], ["Ga", 0.0, 0.8333, 0.4219], ["Ga", 1.0, 0.3333, 0.4219], ["N", 0.0, 0.5, 0.4085], ["N", 0.1667, 0.8333, 0.4085], ["N", 0.0, 0.0, 0.4085], ["N", 0.1667, 0.3333, 0.4085], ["N", 0.3333, 0.6667, 0.4085], ["N", 0.3333, 0.1667, 0.4085], ["N", 0.5, 0.5, 0.4085], ["N", 0.6667, 0.8333, 0.4085], ["N", 0.5, 0.0, 0.4085], ["N", 0.6667, 0.3333, 0.4085], ["N", 0.8333, 0.6667, 0.4085], ["N", 0.8333, 0.1667, 0.4085], ["Ga", 0.0, 0.5, 0.3678], ["Ga", 0.1667, 0.8333, 0.3678], ["Ga", 0.0, 0.0, 0.3678], ["Ga", 0.1667, 0.3333, 0.3678], ["Ga", 0.3333, 0.6667, 0.3678], ["Ga", 0.3333, 0.1667, 0.3678], ["Ga", 0.5, 0.5, 0.3678], ["Ga", 0.6667, 0.8333, 0.3678], ["Ga", 0.5, 0.0, 0.3678], ["Ga", 0.6667, 0.3333, 0.3678], ["Ga", 0.8333, 0.6667, 0.3678], ["Ga", 0.8333, 0.1667, 0.3678], ["N", 0.1667, 0.6667, 0.3545], ["N", 0.3333, 1.0, 0.3545], ["N", 0.1667, 0.1667, 0.3545], ["N", 0.3333, 0.5, 0.3545], ["N", 0.5, 0.8333, 0.3545], ["N", 0.5, 0.3333, 0.3545], ["N", 0.6667, 0.6667, 0.3545], ["N", 0.8333, 1.0, 0.3545], ["N", 0.6667, 0.1667, 0.3545], ["N", 0.8333, 0.5, 0.3545], ["N", 0.0, 0.8333, 0.3545], ["N", 1.0, 0.3333, 0.3545], ["H", 0.3333, 1.0, 0.3332], ["H", 0.1667, 0.1667, 0.3332], ["H", 0.3333, 0.5, 0.3332], ["H", 0.5, 0.8333, 0.3332], ["H", 0.6667, 0.6667, 0.3332], ["H", 0.6667, 0.1667, 0.3332], ["H", 0.8333, 0.5, 0.3332], ["H", 0.0, 0.8333, 0.3332], ["H", 1.0, 0.3333, 0.3332], ["Ga", 0.0054, 0.5006, 0.9989], ["Ga", 0.161, 0.8309, 0.9967], ["Ga", 0.9958, 0.9982, 0.9997], ["Ga", 0.1554, 0.3202, 0.9993], ["Ga", 0.3384, 0.6587, 0.9993], ["Ga", 0.3293, 0.163, 0.9997], ["Ga", 0.4979, 0.4936, 0.0032], ["Ga", 0.6686, 0.839, 0.001], ["Ga", 0.4908, 0.9936, 0.0008], ["Ga", 0.6631, 0.3332, 0.0034], ["Ga", 0.8298, 0.6627, 0.9988], ["Ga", 0.8274, 0.1628, 0.0007], ["N", 0.172, 0.6682, 0.0113], ["N", 0.3254, 0.9951, 0.0134], ["N", 0.1643, 0.1627, 0.0133], ["N", 0.3238, 0.4873, 0.0133], ["N", 0.4977, 0.8298, 0.0138], ["N", 0.4963, 0.3288, 0.0156], ["N", 0.6646, 0.6672, 0.0126], ["N", 0.8325, 0.0012, 0.0146], ["N", 0.6605, 0.1635, 0.0138], ["N", 0.8357, 0.4986, 0.0124], ["N", 0.9951, 0.8291, 0.0128], ["N", 0.9959, 0.3305, 0.0132], ["Ga", 0.168, 0.6682, 0.053], ["Ga", 0.3316, 0.9991, 0.0538], ["Ga", 0.1666, 0.1663, 0.0539], ["Ga", 0.331, 0.4982, 0.0542], ["Ga", 0.4997, 0.8329, 0.0543], ["Ga", 0.4988, 0.3319, 0.0555], ["Ga", 0.6675, 0.6676, 0.054], ["Ga", 0.8339, 0.0003, 0.0546], ["Ga", 0.6659, 0.1657, 0.0545], ["Ga", 0.8348, 0.5008, 0.0539], ["Ga", 0.0003, 0.8332, 0.0533], ["Ga", 0.9998, 0.3332, 0.0539], ["N", 0.0, 0.5, 0.0674], ["N", 0.1667, 0.8333, 0.0674], ["N", 0.0, 0.0, 0.0674], ["N", 0.1667, 0.3333, 0.0674], ["N", 0.3333, 0.6667, 0.0674], ["N", 0.3333, 0.1667, 0.0674], ["N", 0.5, 0.5, 0.0674], ["N", 0.6667, 0.8333, 0.0674], ["N", 0.5, 0.0, 0.0674], ["N", 0.6667, 0.3333, 0.0674], ["N", 0.8333, 0.6667, 0.0674], ["N", 0.8333, 0.1667, 0.0674], ["Ga", 0.0, 0.5, 0.1081], ["Ga", 0.1667, 0.8333, 0.1081], ["Ga", 0.0, 0.0, 0.1081], ["Ga", 0.1667, 0.3333, 0.1081], ["Ga", 0.3333, 0.6667, 0.1081], ["Ga", 0.3333, 0.1667, 0.1081], ["Ga", 0.5, 0.5, 0.1081], ["Ga", 0.6667, 0.8333, 0.1081], ["Ga", 0.5, 0.0, 0.1081], ["Ga", 0.6667, 0.3333, 0.1081], ["Ga", 0.8333, 0.6667, 0.1081], ["Ga", 0.8333, 0.1667, 0.1081], ["N", 0.1667, 0.6667, 0.1215], ["N", 0.3333, 1.0, 0.1215], ["N", 0.1667, 0.1667, 0.1215], ["N", 0.3333, 0.5, 0.1215], ["N", 0.5, 0.8333, 0.1215], ["N", 0.5, 0.3333, 0.1215], ["N", 0.6667, 0.6667, 0.1215], ["N", 0.8333, 1.0, 0.1215], ["N", 0.6667, 0.1667, 0.1215], ["N", 0.8333, 0.5, 0.1215], ["N", 0.0, 0.8333, 0.1215], ["N", 1.0, 0.3333, 0.1215], ["Ga", 0.1667, 0.6667, 0.1622], ["Ga", 0.3333, 1.0, 0.1622], ["Ga", 0.1667, 0.1667, 0.1622], ["Ga", 0.3333, 0.5, 0.1622], ["Ga", 0.5, 0.8333, 0.1622], ["Ga", 0.5, 0.3333, 0.1622], ["Ga", 0.6667, 0.6667, 0.1622], ["Ga", 0.8333, 1.0, 0.1622], ["Ga", 0.6667, 0.1667, 0.1622], ["Ga", 0.8333, 0.5, 0.1622], ["Ga", 0.0, 0.8333, 0.1622], ["Ga", 1.0, 0.3333, 0.1622], ["N", 0.0, 0.5, 0.1755], ["N", 0.1667, 0.8333, 0.1755], ["N", 0.0, 0.0, 0.1755], ["N", 0.1667, 0.3333, 0.1755], ["N", 0.3333, 0.6667, 0.1755], ["N", 0.3333, 0.1667, 0.1755], ["N", 0.5, 0.5, 0.1755], ["N", 0.6667, 0.8333, 0.1755], ["N", 0.5, 0.0, 0.1755], ["N", 0.6667, 0.3333, 0.1755], ["N", 0.8333, 0.6667, 0.1755], ["N", 0.8333, 0.1667, 0.1755], ["Ga", 0.0, 0.5, 0.2163], ["Ga", 0.1667, 0.8333, 0.2163], ["Ga", 0.0, 0.0, 0.2163], ["Ga", 0.1667, 0.3333, 0.2163], ["Ga", 0.3333, 0.6667, 0.2163], ["Ga", 0.3333, 0.1667, 0.2163], ["Ga", 0.5, 0.5, 0.2163], ["Ga", 0.6667, 0.8333, 0.2163], ["Ga", 0.5, 0.0, 0.2163], ["Ga", 0.6667, 0.3333, 0.2163], ["Ga", 0.8333, 0.6667, 0.2163], ["Ga", 0.8333, 0.1667, 0.2163], ["N", 0.1667, 0.6667, 0.2296], ["N", 0.3333, 1.0, 0.2296], ["N", 0.1667, 0.1667, 0.2296], ["N", 0.3333, 0.5, 0.2296], ["N", 0.5, 0.8333, 0.2296], ["N", 0.5, 0.3333, 0.2296], ["N", 0.6667, 0.6667, 0.2296], ["N", 0.8333, 1.0, 0.2296], ["N", 0.6667, 0.1667, 0.2296], ["N", 0.8333, 0.5, 0.2296], ["N", 0.0, 0.8333, 0.2296], ["N", 1.0, 0.3333, 0.2296], ["H", 0.3333, 1.0, 0.2508], ["H", 0.1667, 0.1667, 0.2508], ["H", 0.3333, 0.5, 0.2508], ["H", 0.5, 0.8333, 0.2508], ["H", 0.6667, 0.6667, 0.2508], ["H", 0.6667, 0.1667, 0.2508], ["H", 0.8333, 0.5, 0.2508], ["H", 0.0, 0.8333, 0.2508], ["H", 1.0, 0.3333, 0.2508], ["N", 0.7217, 0.3307, 0.8631], ["B", 0.3904, 0.1221, 0.6339], ["B", 0.1957, 0.7293, 0.84], ["Al", 0.674, 0.4515, 0.8489], ["B", 0.712, 0.725, 0.627], ["N", 0.7993, 0.5078, 0.9151], ["N", 0.655, 0.1946, 0.6749], ["B", 0.9182, 0.6871, 0.8278], ["O", 0.4264, 0.6003, 0.6827], ["Al", 0.8068, 0.3396, 0.6926], ["N", 0.5145, 0.1184, 0.8171], ["N", 0.0182, 0.8039, 0.9116], ["B", 0.0328, 0.3629, 0.6335], ["Al", 0.4319, 0.553, 0.6476], ["O", 0.3011, 0.6299, 0.7222], ["N", 0.4859, 0.4522, 0.9615], ["B", 0.0593, 0.6853, 0.786], ["N", 0.413, 0.0475, 0.7136], ["N", 0.1496, 0.1143, 0.6641], ["Al", 0.3324, 0.0115, 0.9476], ["N", 0.9437, 0.8212, 0.8196], ["N", 0.2141, 0.8551, 0.8464], ["Al", 0.9186, 0.1178, 0.8461], ["B", 0.1211, 0.5906, 0.9421], ["Al", 0.6788, 0.0429, 0.6891], ["Al", 0.7826, 0.5959, 0.7068], ["N", 0.9427, 0.3383, 0.9077], ["Al", 0.8244, 0.2925, 0.7875], ["B", 0.7604, 0.9883, 0.638], ["O", 0.6837, 0.4822, 0.813], ["B", 0.8129, 0.5775, 0.9389], ["B", 0.0649, 0.131, 0.9466], ["O", 0.4862, 0.0405, 0.8736], ["O", 0.3126, 0.1484, 0.6168], ["N", 0.7098, 0.3612, 0.7725], ["N", 0.2203, 0.689, 0.6693], ["Al", 0.3793, 0.7313, 0.6911], ["O", 0.62, 0.3199, 0.9631], ["Al", 0.6144, 0.1555, 0.8507], ["B", 0.1457, 0.2433, 0.7305], ["O", 0.9278, 0.3056, 0.7585], ["Al", 0.9036, 0.1551, 0.7385], ["N", 0.0351, 0.2126, 0.7084], ["B", 0.1455, 0.8155, 0.9252], ["Al", 0.7844, 0.9815, 0.7887], ["B", 0.7578, 0.0245, 0.9469], ["O", 0.4814, 0.0757, 0.6245], ["N", 0.5065, 0.552, 0.7426], ["B", 0.2866, 0.2312, 0.6577], ["O", 0.3026, 0.6556, 0.7803], ["B", 0.0007, 0.2982, 0.8881], ["Al", 0.6004, 0.0121, 0.8982], ["Al", 0.1311, 0.9156, 0.8161], ["B", 0.6349, 0.6512, 0.7407], ["B", 0.6714, 0.351, 0.7432], ["N", 0.3401, 0.6387, 0.6269], ["Al", 0.9813, 0.8473, 0.9466], ["O", 0.0999, 0.1415, 0.9196], ["B", 0.8697, 0.8663, 0.7443], ["B", 0.8543, 0.4317, 0.6359], ["N", 0.7179, 0.8568, 0.6236], ["N", 0.8381, 0.669, 0.9594], ["N", 0.7165, 0.0535, 0.8588], ["Al", 0.775, 0.3414, 0.899], ["N", 0.8681, 0.4884, 0.6629], ["B", 0.4382, 0.1204, 0.7391], ["N", 0.5848, 0.5816, 0.6266], ["B", 0.3698, 0.2554, 0.862], ["O", 0.083, 0.1843, 0.756], ["Al", 0.2775, 0.5494, 0.8081], ["N", 0.1118, 0.8238, 0.6235], ["B", 0.6285, 0.3983, 0.7906], ["Al", 0.9719, 0.3125, 0.9447], ["Al", 0.5076, 0.1978, 0.6922], ["N", 0.8334, 0.6409, 0.8562], ["O", 0.9416, 0.9824, 0.8667], ["B", 0.0204, 0.5196, 0.8209], ["N", 0.8338, 0.6995, 0.6261], ["O", 0.096, 0.2648, 0.9597], ["O", 0.8288, 0.9668, 0.7517], ["O", 0.6436, 0.1837, 0.9154], ["N", 0.3154, 0.3642, 0.6505], ["N", 0.8044, 0.1644, 0.9606], ["N", 0.1821, 0.9324, 0.6912], ["Al", 0.0386, 0.7575, 0.7397], ["N", 0.3676, 0.0581, 0.7645], ["Al", 0.0971, 0.1167, 0.8843], ["O", 0.6498, 0.8068, 0.7941], ["O", 0.0009, 0.892, 0.7473], ["B", 0.4843, 0.3167, 0.9594], ["N", 0.9639, 0.4283, 0.621], ["B", 0.1723, 0.3264, 0.6454], ["N", 0.4852, 0.9902, 0.9609], ["Al", 0.3925, 0.1554, 0.7966], ["O", 0.9412, 0.8907, 0.6875], ["O", 0.7675, 0.1492, 0.7177], ["B", 0.2787, 0.9337, 0.7121], ["Al", 0.6562, 0.1837, 0.6376], ["N", 0.4711, 0.3697, 0.8498], ["O", 0.9449, 0.3831, 0.8147], ["N", 0.2863, 0.9225, 0.9117], ["N", 0.3637, 0.1837, 0.9598], ["N", 0.0716, 0.3441, 0.6625], ["N", 0.9379, 0.0928, 0.8096], ["N", 0.0389, 0.6089, 0.7595], ["O", 0.7396, 0.0099, 0.9194], ["N", 0.105, 0.3039, 0.6189], ["N", 0.6651, 0.8004, 0.8442], ["B", 0.4454, 0.5469, 0.9582], ["N", 0.4622, 0.8344, 0.9104], ["Al", 0.4172, 0.4196, 0.8161], ["B", 0.2252, 0.0514, 0.6738], ["N", 0.3762, 0.1597, 0.6634], ["B", 0.043, 0.3342, 0.6922], ["Al", 0.9031, 0.6562, 0.8915], ["B", 0.6756, 0.9208, 0.8521], ["Al", 0.3711, 0.5146, 0.7161], ["Al", 0.307, 0.9865, 0.8754], ["N", 0.5282, 0.2742, 0.7321], ["B", 0.0294, 0.8431, 0.6927], ["Al", 0.4334, 0.3631, 0.7495], ["N", 0.978, 0.7002, 0.7029], ["B", 0.9796, 0.7737, 0.6273], ["N", 0.7691, 0.7262, 0.7339], ["N", 0.7029, 0.0954, 0.7877], ["O", 0.6791, 0.8959, 0.9623], ["B", 0.591, 0.7351, 0.8173], ["N", 0.9841, 0.0027, 0.9607], ["N", 0.2676, 0.134, 0.8724], ["B", 0.3263, 0.812, 0.9134], ["N", 0.8087, 0.0334, 0.6652], ["B", 0.5954, 0.0919, 0.8004], ["Al", 0.0378, 0.5925, 0.6818], ["N", 0.1657, 0.5963, 0.8328], ["N", 0.4155, 0.65, 0.9621], ["N", 0.4759, 0.3439, 0.7867], ["N", 0.7788, 0.4332, 0.723], ["N", 0.2394, 0.3705, 0.8066], ["Al", 0.6352, 0.1674, 0.9515], ["O", 0.5244, 0.8882, 0.6906], ["N", 0.1913, 0.694, 0.924], ["Al", 0.1161, 0.1947, 0.7952], ["N", 0.1635, 0.8333, 0.7853], ["Al", 0.7083, 0.5182, 0.6469], ["O", 0.6578, 0.5342, 0.6805], ["Al", 0.8457, 0.8217, 0.8489], ["Al", 0.9761, 0.0637, 0.6793], ["B", 0.2687, 0.6662, 0.6458], ["O", 0.7398, 0.0933, 0.6207], ["Al", 0.2368, 0.6797, 0.7507], ["N", 0.0522, 0.2488, 0.8693], ["Al", 0.9402, 0.448, 0.7397], ["N", 0.2881, 0.3297, 0.7261], ["N", 0.0043, 0.4316, 0.704], ["B", 0.2599, 0.9155, 0.7633], ["N", 0.1553, 0.8661, 0.9575], ["N", 0.7075, 0.3666, 0.6245], ["Al", 0.5059, 0.8312, 0.9466], ["N", 0.9776, 0.6199, 0.8115], ["N", 0.2314, 0.8395, 0.7362], ["O", 0.2161, 0.0975, 0.8071], ["O", 0.4689, 0.607, 0.8181], ["N", 0.0382, 0.4898, 0.9598]]}, "structure_after_r2scan": {"lattice_angstrom": [[9.567, 5.524, 0.0], [-9.567, 5.524, 0.0], [0.0, 0.0, 48.04]], "sites_fractional": [["Ga", 0.0013, 0.4926, 0.5841], ["Ga", 0.165, 0.8323, 0.5859], ["Ga", 0.0042, 0.0048, 0.5777], ["Ga", 0.1665, 0.3334, 0.583], ["Ga", 0.3364, 0.6635, 0.5878], ["Ga", 0.3363, 0.1679, 0.5803], ["Ga", 0.5134, 0.5117, 0.5877], ["Ga", 0.6724, 0.8418, 0.5852], ["Ga", 0.4992, 0.0085, 0.5844], ["Ga", 0.676, 0.344, 0.5855], ["Ga", 0.8357, 0.671, 0.5826], ["Ga", 0.8337, 0.1684, 0.5845], ["N", 0.1702, 0.6653, 0.5726], ["N", 0.3312, 0.9952, 0.5698], ["N", 0.1707, 0.1695, 0.5688], ["N", 0.3411, 0.5014, 0.5721], ["N", 0.5016, 0.8388, 0.5735], ["N", 0.5072, 0.3415, 0.5721], ["N", 0.6712, 0.6745, 0.5701], ["N", 0.8368, 0.0056, 0.5701], ["N", 0.6676, 0.1724, 0.5712], ["N", 0.8406, 0.5075, 0.5705], ["N", 0.0013, 0.8364, 0.5694], ["N", 0.9979, 0.3289, 0.5684], ["Ga", 0.1676, 0.6661, 0.5313], ["Ga", 0.3328, 0.9979, 0.5297], ["Ga", 0.1677, 0.1685, 0.5286], ["Ga", 0.3354, 0.5009, 0.5312], ["Ga", 0.4993, 0.8336, 0.5314], ["Ga", 0.5027, 0.3367, 0.5308], ["Ga", 0.6666, 0.6672, 0.5301], ["Ga", 0.8323, 0.0009, 0.5293], ["Ga", 0.6668, 0.1678, 0.5304], ["Ga", 0.8346, 0.5007, 0.5301], ["Ga", 0.0002, 0.8323, 0.5291], ["Ga", 0.9993, 0.3326, 0.5292], ["N", 0.0, 0.5, 0.5167], ["N", 0.1667, 0.8333, 0.5167], ["N", 0.0, 0.0, 0.5167], ["N", 0.1667, 0.3333, 0.5167], ["N", 0.3333, 0.6667, 0.5167], ["N", 0.3333, 0.1667, 0.5167], ["N", 0.5, 0.5, 0.5167], ["N", 0.6667, 0.8333, 0.5167], ["N", 0.5, 0.0, 0.5167], ["N", 0.6667, 0.3333, 0.5167], ["N", 0.8333, 0.6667, 0.5167], ["N", 0.8333, 0.1667, 0.5167], ["Ga", 0.0, 0.5, 0.4759], ["Ga", 0.1667, 0.8333, 0.4759], ["Ga", 0.0, 0.0, 0.4759], ["Ga", 0.1667, 0.3333, 0.4759], ["Ga", 0.3333, 0.6667, 0.4759], ["Ga", 0.3333, 0.1667, 0.4759], ["Ga", 0.5, 0.5, 0.4759], ["Ga", 0.6667, 0.8333, 0.4759], ["Ga", 0.5, 0.0, 0.4759], ["Ga", 0.6667, 0.3333, 0.4759], ["Ga", 0.8333, 0.6667, 0.4759], ["Ga", 0.8333, 0.1667, 0.4759], ["N", 0.1667, 0.6667, 0.4626], ["N", 0.3333, 1.0, 0.4626], ["N", 0.1667, 0.1667, 0.4626], ["N", 0.3333, 0.5, 0.4626], ["N", 0.5, 0.8333, 0.4626], ["N", 0.5, 0.3333, 0.4626], ["N", 0.6667, 0.6667, 0.4626], ["N", 0.8333, 1.0, 0.4626], ["N", 0.6667, 0.1667, 0.4626], ["N", 0.8333, 0.5, 0.4626], ["N", 0.0, 0.8333, 0.4626], ["N", 1.0, 0.3333, 0.4626], ["Ga", 0.1667, 0.6667, 0.4219], ["Ga", 0.3333, 1.0, 0.4219], ["Ga", 0.1667, 0.1667, 0.4219], ["Ga", 0.3333, 0.5, 0.4219], ["Ga", 0.5, 0.8333, 0.4219], ["Ga", 0.5, 0.3333, 0.4219], ["Ga", 0.6667, 0.6667, 0.4219], ["Ga", 0.8333, 1.0, 0.4219], ["Ga", 0.6667, 0.1667, 0.4219], ["Ga", 0.8333, 0.5, 0.4219], ["Ga", 0.0, 0.8333, 0.4219], ["Ga", 1.0, 0.3333, 0.4219], ["N", 0.0, 0.5, 0.4085], ["N", 0.1667, 0.8333, 0.4085], ["N", 0.0, 0.0, 0.4085], ["N", 0.1667, 0.3333, 0.4085], ["N", 0.3333, 0.6667, 0.4085], ["N", 0.3333, 0.1667, 0.4085], ["N", 0.5, 0.5, 0.4085], ["N", 0.6667, 0.8333, 0.4085], ["N", 0.5, 0.0, 0.4085], ["N", 0.6667, 0.3333, 0.4085], ["N", 0.8333, 0.6667, 0.4085], ["N", 0.8333, 0.1667, 0.4085], ["Ga", 0.0, 0.5, 0.3678], ["Ga", 0.1667, 0.8333, 0.3678], ["Ga", 0.0, 0.0, 0.3678], ["Ga", 0.1667, 0.3333, 0.3678], ["Ga", 0.3333, 0.6667, 0.3678], ["Ga", 0.3333, 0.1667, 0.3678], ["Ga", 0.5, 0.5, 0.3678], ["Ga", 0.6667, 0.8333, 0.3678], ["Ga", 0.5, 0.0, 0.3678], ["Ga", 0.6667, 0.3333, 0.3678], ["Ga", 0.8333, 0.6667, 0.3678], ["Ga", 0.8333, 0.1667, 0.3678], ["N", 0.1667, 0.6667, 0.3545], ["N", 0.3333, 1.0, 0.3545], ["N", 0.1667, 0.1667, 0.3545], ["N", 0.3333, 0.5, 0.3545], ["N", 0.5, 0.8333, 0.3545], ["N", 0.5, 0.3333, 0.3545], ["N", 0.6667, 0.6667, 0.3545], ["N", 0.8333, 1.0, 0.3545], ["N", 0.6667, 0.1667, 0.3545], ["N", 0.8333, 0.5, 0.3545], ["N", 0.0, 0.8333, 0.3545], ["N", 1.0, 0.3333, 0.3545], ["H", 0.3333, 1.0, 0.3332], ["H", 0.1667, 0.1667, 0.3332], ["H", 0.3333, 0.5, 0.3332], ["H", 0.5, 0.8333, 0.3332], ["H", 0.6667, 0.6667, 0.3332], ["H", 0.6667, 0.1667, 0.3332], ["H", 0.8333, 0.5, 0.3332], ["H", 0.0, 0.8333, 0.3332], ["H", 1.0, 0.3333, 0.3332], ["Ga", 0.0059, 0.5007, 0.9987], ["Ga", 0.1607, 0.8309, 0.9968], ["Ga", 0.9954, 0.9978, 0.9996], ["Ga", 0.1552, 0.3197, 0.9991], ["Ga", 0.3388, 0.6584, 0.999], ["Ga", 0.3292, 0.1625, 0.9995], ["Ga", 0.4982, 0.4933, 0.0029], ["Ga", 0.6684, 0.8385, 0.0009], ["Ga", 0.4906, 0.9929, 0.0004], ["Ga", 0.6632, 0.3329, 0.0033], ["Ga", 0.8298, 0.6627, 0.9987], ["Ga", 0.8276, 0.1629, 0.0007], ["N", 0.1726, 0.6681, 0.0114], ["N", 0.3257, 0.9952, 0.0134], ["N", 0.1643, 0.1624, 0.0134], ["N", 0.3246, 0.4872, 0.0132], ["N", 0.4976, 0.8295, 0.0138], ["N", 0.4966, 0.3289, 0.0156], ["N", 0.6642, 0.6668, 0.0127], ["N", 0.8324, 0.001, 0.0146], ["N", 0.6605, 0.1634, 0.0138], ["N", 0.8356, 0.4983, 0.0125], ["N", 0.995, 0.829, 0.013], ["N", 0.9962, 0.3306, 0.0133], ["Ga", 0.1682, 0.6682, 0.0528], ["Ga", 0.3317, 0.9991, 0.0536], ["Ga", 0.1666, 0.1663, 0.0538], ["Ga", 0.331, 0.4981, 0.054], ["Ga", 0.4995, 0.8329, 0.0541], ["Ga", 0.4988, 0.332, 0.0553], ["Ga", 0.6675, 0.6677, 0.0539], ["Ga", 0.8339, 0.0004, 0.0545], ["Ga", 0.6658, 0.1656, 0.0543], ["Ga", 0.8348, 0.5008, 0.0538], ["Ga", 0.0001, 0.8332, 0.0533], ["Ga", 0.9998, 0.3332, 0.0538], ["N", 0.0, 0.5, 0.0674], ["N", 0.1667, 0.8333, 0.0674], ["N", 0.0, 0.0, 0.0674], ["N", 0.1667, 0.3333, 0.0674], ["N", 0.3333, 0.6667, 0.0674], ["N", 0.3333, 0.1667, 0.0674], ["N", 0.5, 0.5, 0.0674], ["N", 0.6667, 0.8333, 0.0674], ["N", 0.5, 0.0, 0.0674], ["N", 0.6667, 0.3333, 0.0674], ["N", 0.8333, 0.6667, 0.0674], ["N", 0.8333, 0.1667, 0.0674], ["Ga", 0.0, 0.5, 0.1081], ["Ga", 0.1667, 0.8333, 0.1081], ["Ga", 0.0, 0.0, 0.1081], ["Ga", 0.1667, 0.3333, 0.1081], ["Ga", 0.3333, 0.6667, 0.1081], ["Ga", 0.3333, 0.1667, 0.1081], ["Ga", 0.5, 0.5, 0.1081], ["Ga", 0.6667, 0.8333, 0.1081], ["Ga", 0.5, 0.0, 0.1081], ["Ga", 0.6667, 0.3333, 0.1081], ["Ga", 0.8333, 0.6667, 0.1081], ["Ga", 0.8333, 0.1667, 0.1081], ["N", 0.1667, 0.6667, 0.1215], ["N", 0.3333, 1.0, 0.1215], ["N", 0.1667, 0.1667, 0.1215], ["N", 0.3333, 0.5, 0.1215], ["N", 0.5, 0.8333, 0.1215], ["N", 0.5, 0.3333, 0.1215], ["N", 0.6667, 0.6667, 0.1215], ["N", 0.8333, 1.0, 0.1215], ["N", 0.6667, 0.1667, 0.1215], ["N", 0.8333, 0.5, 0.1215], ["N", 0.0, 0.8333, 0.1215], ["N", 1.0, 0.3333, 0.1215], ["Ga", 0.1667, 0.6667, 0.1622], ["Ga", 0.3333, 1.0, 0.1622], ["Ga", 0.1667, 0.1667, 0.1622], ["Ga", 0.3333, 0.5, 0.1622], ["Ga", 0.5, 0.8333, 0.1622], ["Ga", 0.5, 0.3333, 0.1622], ["Ga", 0.6667, 0.6667, 0.1622], ["Ga", 0.8333, 1.0, 0.1622], ["Ga", 0.6667, 0.1667, 0.1622], ["Ga", 0.8333, 0.5, 0.1622], ["Ga", 0.0, 0.8333, 0.1622], ["Ga", 1.0, 0.3333, 0.1622], ["N", 0.0, 0.5, 0.1755], ["N", 0.1667, 0.8333, 0.1755], ["N", 0.0, 0.0, 0.1755], ["N", 0.1667, 0.3333, 0.1755], ["N", 0.3333, 0.6667, 0.1755], ["N", 0.3333, 0.1667, 0.1755], ["N", 0.5, 0.5, 0.1755], ["N", 0.6667, 0.8333, 0.1755], ["N", 0.5, 0.0, 0.1755], ["N", 0.6667, 0.3333, 0.1755], ["N", 0.8333, 0.6667, 0.1755], ["N", 0.8333, 0.1667, 0.1755], ["Ga", 0.0, 0.5, 0.2163], ["Ga", 0.1667, 0.8333, 0.2163], ["Ga", 0.0, 0.0, 0.2163], ["Ga", 0.1667, 0.3333, 0.2163], ["Ga", 0.3333, 0.6667, 0.2163], ["Ga", 0.3333, 0.1667, 0.2163], ["Ga", 0.5, 0.5, 0.2163], ["Ga", 0.6667, 0.8333, 0.2163], ["Ga", 0.5, 0.0, 0.2163], ["Ga", 0.6667, 0.3333, 0.2163], ["Ga", 0.8333, 0.6667, 0.2163], ["Ga", 0.8333, 0.1667, 0.2163], ["N", 0.1667, 0.6667, 0.2296], ["N", 0.3333, 1.0, 0.2296], ["N", 0.1667, 0.1667, 0.2296], ["N", 0.3333, 0.5, 0.2296], ["N", 0.5, 0.8333, 0.2296], ["N", 0.5, 0.3333, 0.2296], ["N", 0.6667, 0.6667, 0.2296], ["N", 0.8333, 1.0, 0.2296], ["N", 0.6667, 0.1667, 0.2296], ["N", 0.8333, 0.5, 0.2296], ["N", 0.0, 0.8333, 0.2296], ["N", 1.0, 0.3333, 0.2296], ["H", 0.3333, 1.0, 0.2508], ["H", 0.1667, 0.1667, 0.2508], ["H", 0.3333, 0.5, 0.2508], ["H", 0.5, 0.8333, 0.2508], ["H", 0.6667, 0.6667, 0.2508], ["H", 0.6667, 0.1667, 0.2508], ["H", 0.8333, 0.5, 0.2508], ["H", 0.0, 0.8333, 0.2508], ["H", 1.0, 0.3333, 0.2508], ["N", 0.7212, 0.3311, 0.8632], ["B", 0.3929, 0.1168, 0.6342], ["B", 0.194, 0.729, 0.8402], ["Al", 0.6738, 0.4526, 0.8491], ["B", 0.7149, 0.7203, 0.6273], ["N", 0.7978, 0.508, 0.9153], ["N", 0.6591, 0.1915, 0.6752], ["B", 0.9175, 0.6874, 0.8275], ["O", 0.4264, 0.5947, 0.6829], ["Al", 0.81, 0.3265, 0.695], ["N", 0.5139, 0.1181, 0.8172], ["N", 0.0175, 0.8027, 0.9118], ["B", 0.0346, 0.3564, 0.6338], ["Al", 0.433, 0.5465, 0.6482], ["O", 0.3074, 0.6309, 0.723], ["N", 0.486, 0.4523, 0.9617], ["B", 0.0635, 0.6871, 0.7865], ["N", 0.4206, 0.0459, 0.7141], ["N", 0.1544, 0.1112, 0.6648], ["Al", 0.3313, 0.01, 0.9474], ["N", 0.9437, 0.8219, 0.8197], ["N", 0.2117, 0.8547, 0.8468], ["Al", 0.918, 0.1195, 0.8463], ["B", 0.1179, 0.5883, 0.9414], ["Al", 0.6817, 0.039, 0.6892], ["Al", 0.789, 0.5941, 0.7077], ["N", 0.942, 0.3397, 0.9079], ["Al", 0.8255, 0.2887, 0.7881], ["B", 0.7659, 0.9848, 0.6385], ["O", 0.6849, 0.4805, 0.8133], ["B", 0.8115, 0.5775, 0.9391], ["B", 0.0645, 0.1311, 0.9467], ["O", 0.4837, 0.0431, 0.8739], ["O", 0.3102, 0.1349, 0.6169], ["N", 0.7105, 0.3573, 0.7731], ["N", 0.223, 0.683, 0.6695], ["Al", 0.3824, 0.7276, 0.6915], ["O", 0.62, 0.3184, 0.9634], ["Al", 0.612, 0.1565, 0.8507], ["B", 0.1491, 0.2404, 0.731], ["O", 0.9279, 0.3013, 0.7589], ["Al", 0.9091, 0.1527, 0.739], ["N", 0.0386, 0.2072, 0.7086], ["B", 0.1445, 0.8136, 0.9248], ["Al", 0.7858, 0.9794, 0.7892], ["B", 0.7571, 0.0233, 0.9473], ["O", 0.486, 0.0729, 0.6245], ["N", 0.5114, 0.5513, 0.7428], ["B", 0.2898, 0.2272, 0.6581], ["O", 0.3127, 0.6608, 0.7814], ["B", 0.0006, 0.3011, 0.888], ["Al", 0.5991, 0.0131, 0.8975], ["Al", 0.1309, 0.9158, 0.8162], ["B", 0.6398, 0.6511, 0.7411], ["B", 0.6746, 0.35, 0.7439], ["N", 0.3417, 0.6334, 0.6268], ["Al", 0.9824, 0.8469, 0.9466], ["O", 0.0965, 0.1441, 0.9196], ["B", 0.8742, 0.8645, 0.7445], ["B", 0.8603, 0.4293, 0.6366], ["N", 0.7248, 0.8545, 0.6237], ["N", 0.8378, 0.6699, 0.9597], ["N", 0.7135, 0.0529, 0.86], ["Al", 0.7742, 0.3423, 0.8987], ["N", 0.8732, 0.4845, 0.6633], ["B", 0.4418, 0.1208, 0.7393], ["N", 0.5874, 0.5792, 0.6267], ["B", 0.3692, 0.257, 0.8625], ["O", 0.0852, 0.1836, 0.7565], ["Al", 0.2798, 0.5508, 0.809], ["N", 0.1142, 0.8184, 0.6233], ["B", 0.6293, 0.3953, 0.7912], ["Al", 0.9714, 0.3119, 0.9444], ["Al", 0.5129, 0.1971, 0.6929], ["N", 0.8327, 0.6419, 0.8564], ["O", 0.9413, 0.985, 0.8671], ["B", 0.0207, 0.5195, 0.8214], ["N", 0.8366, 0.6933, 0.6259], ["O", 0.095, 0.2647, 0.9601], ["O", 0.8321, 0.9649, 0.7519], ["O", 0.6438, 0.1839, 0.9153], ["N", 0.317, 0.3581, 0.6494], ["N", 0.8041, 0.1636, 0.9608], ["N", 0.1893, 0.9298, 0.6914], ["Al", 0.0459, 0.7576, 0.7403], ["N", 0.369, 0.0602, 0.7645], ["Al", 0.0966, 0.1201, 0.8842], ["O", 0.6547, 0.8034, 0.7944], ["O", 0.0059, 0.8913, 0.747], ["B", 0.4843, 0.3159, 0.9594], ["N", 0.9672, 0.4234, 0.621], ["B", 0.1728, 0.3188, 0.6452], ["N", 0.4852, 0.9889, 0.9606], ["Al", 0.3917, 0.1553, 0.7967], ["O", 0.9473, 0.8845, 0.6864], ["O", 0.7752, 0.1512, 0.7171], ["B", 0.2862, 0.9318, 0.7124], ["Al", 0.6604, 0.1809, 0.6381], ["N", 0.4714, 0.371, 0.8504], ["O", 0.9442, 0.383, 0.8152], ["N", 0.2851, 0.922, 0.912], ["N", 0.364, 0.1829, 0.9599], ["N", 0.074, 0.3373, 0.6626], ["N", 0.9381, 0.0946, 0.81], ["N", 0.0459, 0.6087, 0.7601], ["O", 0.7333, 0.0054, 0.92], ["N", 0.102, 0.292, 0.6189], ["N", 0.6659, 0.8018, 0.8448], ["B", 0.445, 0.547, 0.9576], ["N", 0.4609, 0.834, 0.9099], ["Al", 0.4178, 0.4194, 0.8163], ["B", 0.2302, 0.0484, 0.6744], ["N", 0.3819, 0.1584, 0.6634], ["B", 0.0469, 0.329, 0.6925], ["Al", 0.9011, 0.6568, 0.8914], ["B", 0.6752, 0.9213, 0.8527], ["Al", 0.3747, 0.5133, 0.717], ["Al", 0.3043, 0.9871, 0.8753], ["N", 0.5319, 0.2752, 0.7321], ["B", 0.0368, 0.8393, 0.6927], ["Al", 0.4363, 0.3622, 0.75], ["N", 0.9851, 0.697, 0.7034], ["B", 0.9828, 0.7687, 0.6278], ["N", 0.774, 0.7249, 0.7341], ["N", 0.7013, 0.0911, 0.7883], ["O", 0.679, 0.8947, 0.9628], ["B", 0.5938, 0.7342, 0.8177], ["N", 0.9844, 0.0022, 0.9607], ["N", 0.2659, 0.1353, 0.8728], ["B", 0.3254, 0.8114, 0.913], ["N", 0.813, 0.029, 0.6655], ["B", 0.5927, 0.0886, 0.8004], ["Al", 0.0411, 0.5855, 0.6829], ["N", 0.1663, 0.5961, 0.8332], ["N", 0.4163, 0.651, 0.9618], ["N", 0.4771, 0.3439, 0.787], ["N", 0.7846, 0.4301, 0.7238], ["N", 0.241, 0.3721, 0.8068], ["Al", 0.6349, 0.1662, 0.9511], ["O", 0.5286, 0.8838, 0.6895], ["N", 0.1891, 0.692, 0.9235], ["Al", 0.1174, 0.1961, 0.796], ["N", 0.1665, 0.8352, 0.7855], ["Al", 0.7164, 0.5144, 0.6482], ["O", 0.6658, 0.5366, 0.6809], ["Al", 0.8481, 0.8246, 0.8491], ["Al", 0.9803, 0.0577, 0.6801], ["B", 0.2693, 0.6607, 0.6458], ["O", 0.7433, 0.0905, 0.621], ["Al", 0.2449, 0.6817, 0.7519], ["N", 0.0521, 0.2522, 0.8692], ["Al", 0.9469, 0.4474, 0.7407], ["N", 0.2911, 0.3289, 0.7266], ["N", 0.0094, 0.4261, 0.7047], ["B", 0.264, 0.9167, 0.7636], ["N", 0.1554, 0.8652, 0.958], ["N", 0.7116, 0.3637, 0.625], ["Al", 0.5084, 0.8323, 0.9458], ["N", 0.9801, 0.6217, 0.8118], ["N", 0.2382, 0.8394, 0.7366], ["O", 0.2161, 0.0981, 0.8076], ["O", 0.4715, 0.6068, 0.8191], ["N", 0.0365, 0.4892, 0.9597]]}, "definitions": "The barrier for holes is the channel's valence edge less the insulator's, and that for electrons is the insulator's conduction edge less the channel's. By our own rule, the glass's valence edge passes over one filled level for every 20 anions, which in oxides usually puts it 0.2 to 0.7 eV under the highest, and with nitrogen can put it further. Its conduction edge passes over up to as many empty levels that are spread over fewer than ten atoms.", "run_times": ["r²SCAN and HSE06 on the channel's crystal (4 atoms): 11 s on 16 vCPUs (Intel Xeon).", "melt, quench and vibrations of the glass with PET-MAD, 6 runs (139 atoms): 1,760 to 4,435 s each on 4 vCPUs (AMD EPYC, Intel Xeon).", "r²SCAN relaxation of the glass in the DFT code, 6 runs (139 atoms): 171 to 433 s each on 16 vCPUs (AMD EPYC, Intel Xeon).", "levels of the glass in the DFT code, once with HSE06 and twice with dielectric-dependent PBE0, 6 runs (139 atoms): 123 to 656 s each on 16 vCPUs (AMD EPYC, Intel Xeon).", "melt and quench of the insulator on the channel with PET-MAD, 10 runs (331 atoms): 2,403 to 5,247 s each on 16 vCPUs (AMD EPYC).", "r²SCAN relaxation of the stack in the DFT code, 10 runs (421 atoms): 452 to 1,083 s each on 16 vCPUs (AMD EPYC, Intel Xeon)."]}